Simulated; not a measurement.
{"formula": "InP", "space_group": "F-43m", "property": "the optical frequencies, with the atoms that move in each", "method": {"name": "lattice dynamics at Γ, starting from the crystal as relaxed in vdW-DF-cx", "program": "VASP 6.6.1", "run_in": "vdW-DF-cx", "as_run": ["VASP calculated the vibrations at Γ from displacements in vdW-DF-cx, for the relaxed crystal."], "in_general": "The harmonic frequencies at the zone centre of the primitive cell are calculated in the ground state's own method and magnetic order, for a metal or an insulator. They leave out the longitudinal shift, anharmonicity and the rest of the zone, so they can't show that a crystal is stable. Against 15 or more crystals' measurements, r²SCAN's and HSE06's highest frequency was typically 2 or 3% off, more if soft. Our DFT code gives the force constants, or VASP the forces on displaced atoms, from which our own scripts take them. The scripts impose the crystal's symmetry and the acoustic sum rule, and find the modes."}, "notes": ["VASP calculated the vibrations at Γ from displacements in vdW-DF-cx, for the relaxed crystal."], "structure": {"cell": {"a": 5.894}, "sites": [["In", "4a", 0, 0, 0], ["P", "4c", 0.25, 0.25, 0.25]], "relaxed_in": "vdW-DF-cx", "starting_structure": "a measured one from the Crystallography Open Database"}, "values": {"lowest_optical_vibration_at_Γ_in_cm⁻¹": 295, "highest_vibration_at_Γ_without_the_longitudinal_shift_in_cm⁻¹": 295}, "notes_on_the_results": {"notes": ["Optical vibrations at Γ in cm⁻¹: 295 (×3). Its kinetic energy is 79% P and 21% In. In a polar crystal these are the transverse frequencies.", "Each element's frequency in cm⁻¹, if one of its atoms moved in every primitive cell, all in step, with the other atoms held, as a root mean square over sites and directions: In 136 and P 262. The root mean square of all the frequencies at Γ, with the three acoustic ones as zero, is 208 cm⁻¹."]}, "run_times": {"this_calculation": ["VASP, vdW-DF-cx forces in one displaced cell for Γ phonons, 2 runs (2 atoms, 9×9×9 k-mesh): 31 to 32 s each on 16 vCPUs (AMD EPYC)."]}}